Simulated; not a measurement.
{"formula": "NaLiPaBr6", "space_group": "P-31c", "property": "band gap", "method": {"name": "HSE06, without phonons or spin–orbit coupling", "program": "dft", "known_error": "We have no test on such magnets, and in our tests on four magnetic dioxides of actinides HSE06 missed the measured gap by 0.3 eV on average."}, "notes": ["Spin–orbit coupling, which is left out, splits a partly filled f shell, and may change this gap markedly.", "The remaining notes are on the crystal's structure and ground state.", "Few compounds of Pa have been made, so a missing competing phase is likelier than usual.", "A partly filled 5f shell has several states in r²SCAN, and a calculation can end in one that is up to 0.1 eV per atom above the lowest, with another gap and another ranking of the magnetic orders.", "r²SCAN puts the filled 5f levels of protactinium too high and the empty ones too low, so the real gap may be much wider than r²SCAN's, as it was by 1.5 to 2 eV in our tests of three dioxides.", "r²SCAN+rVV10 can choose the wrong magnetic order, or give one to a crystal that really has none."], "caution": "The crystal's structure or ground state is in some doubt; see the notes after the results.", "values": {"band_gap_eV": 3.35, "gap_type": "direct", "valence_top_at": "M", "conduction_bottom_at": "M", "least_direct_gap_eV": 3.35, "band_gap_with_spin_orbit_eV": null}, "structure": {"cell": {"a": 6.98, "c": 12.962}, "sites": [["Na", "2b", 0, 0, 0], ["Li", "2c", "1/3", "2/3", 0.25], ["Pa", "2d", "2/3", "1/3", 0.25], ["Br", "12i", 0.0074, 0.3531, 0.1276]], "relaxed_in": "r²SCAN+rVV10", "starting_structure": "a calculated one from the Alexandria database"}, "ground_state": {"method": "r²SCAN+rVV10", "program": "dft", "energy_above_hull_meV_per_atom": 3, "band_gap_eV": 1.27, "band_gap_with_spin_orbit_eV": 1.03, "magnetic_order": "ferromagnetic", "kind_of_order_is_decided_in_this_method": false}, "notes_on_the_results": {"notes": ["Both edges belong to the majority spin.", "HSE06 with spin–orbit coupling isn't set up here for magnets. The change that the coupling makes in r²SCAN+rVV10 would leave a gap of 3.11 eV, but what it does to this partly filled shell there needn't hold in HSE06.", "The remaining notes are on the crystal's structure and ground state.", "The ground state's moments on protactinium are the spins alone, without the orbital moments that spin–orbit coupling brings. The real moments on protactinium, and their order, may be quite different, or they may vanish.", "The magnetic order is undecided, since the lowest states are too close to rank with confidence."]}, "run_times": {"this_property": ["HSE06 single point with band energies (18 atoms, 18 k-points, bands at 3 k-points, spin-polarised): 2.5 min on 16 vCPUs (AMD EPYC).", "HSE06 single point with band energies (18 atoms, 18 k-points, bands at 3 k-points, spin-polarised): 74 s on 32 vCPUs (AMD EPYC).", "PBEsol+U single point, 2 runs (18 atoms, 12 k-points, spin-polarised): 12 to 18 s each on 4 vCPUs.", "PBEsol+U search for the lowest filling of the orbitals (18 atoms, 12 k-points, spin-polarised, light settings): 60 s on 4 vCPUs (Intel Xeon).", "Together these used 86 vCPU-minutes."]}}